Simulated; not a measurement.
{"formula": "SrEuAg2S2F2", "space_group": "P4mm", "property": "Mössbauer parameters", "of": {"nucleus": "151Eu"}, "method": {"name": "r²SCAN", "program": "dft", "known_error": "In our tests its isomer shifts missed 26 measured ones by 1.3 mm/s on average, of a range of 14."}, "notes": ["The parameters are for atoms at rest. Velocities are for the γ ray of 21.54 keV. The coupling is eQVzz, for the ground level's tabulated quadrupole moment Q of +903 mb (Stone, IAEA, INDC(NDS)-0833, 2021).", "The isomer shift is against EuF₃, from the density at the nucleus by a straight line that is fitted to the measured shifts of 26 sites. It spreads the shifts of Eu(II) about half as widely again as they are measured. For Eu(III) it has held only in oxides and a fluoride. Beside Cl and Br, r²SCAN left that ion partly divalent, and its shift 4 mm/s too low. We haven't compared this nucleus's calculated couplings with measured ones.", "Spin–orbit coupling is left out, which can move the gradients at and beside Eu. In our tests it moved some heavy elements' by next to nothing, and Bi's in Bi₂Se₃ by over half.", "The gradients are those of the magnetic state, whose order, uneven filling of the orbitals or slight distortion can give a site a gradient or an asymmetry that the structure's symmetry forbids.", "In a metal, Eu that is really trivalent or of intermediate valence can come out too nearly divalent, with a shift that is several mm/s too low.", "The remaining notes are on the crystal's structure and ground state.", "r²SCAN can make the volume of a compound of divalent Eu 5% too small.", "r²SCAN can choose the wrong magnetic order in a metal."], "caution": "The crystal's structure or ground state is in some doubt; see the notes after the results.", "values": {"sites": {"Eu": {"isomer_shift_mm_per_s": -12.7, "quadrupole_coupling_mm_per_s": 6.97, "Vzz_1e21_V_per_m2": 5.55, "asymmetry": 0, "Vzz_axis": "along c"}}}, "structure": {"cell": {"a": 4.041, "c": 9.114}, "sites": [["Ag", "2c", 0.5, 0, 0], ["Sr", "1a", 0, 0, 0.3468], ["Eu", "1b", 0.5, 0.5, 0.6622], ["S", "1a", 0, 0, 0.8026], ["S", "1b", 0.5, 0.5, 0.1966], ["F", "2c", 0.5, 0, 0.5049]], "relaxed_in": "r²SCAN", "starting_structure": "a calculated one from the Open Quantum Materials Database"}, "ground_state": {"method": "r²SCAN", "program": "dft", "energy_above_hull_meV_per_atom": 31, "magnetic_order": "ferromagnetic", "kind_of_order_is_decided_in_this_method": false}, "notes_on_the_results": {"notes": ["No hyperfine field is given, since in our tests at Eu and Gd its contact part was 3 to 8 times the whole measured field.", "The remaining notes are on the crystal's structure and ground state.", "The magnetic order is undecided, since the lowest states are too close to rank with confidence.", "r²SCAN puts europium's filled 4f states too high, which often closes a gap, and then makes its magnetic order unreliable. In that functional the crystal's electrons nearly fill whole bands, so the real one may well be a semiconductor."]}, "run_times": {"this_property": ["r²SCAN single point with electric field gradients, 2 runs (8 atoms, spin-polarised): 72 s (1,210 k-points) and 1.9 min (2,700 k-points) on 16 vCPUs (Intel Xeon)."]}}